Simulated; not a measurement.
{"formula": "SrSn3S4", "space_group": "Pm", "property": "Bader charges", "method": {"name": "r²SCAN+rVV10, with Bader's analysis of the density", "program": "our DFT code", "known_error": "In our tests on over 100 crystals, our DFT code's and VASP's mean charges of an element differed by 0.01 e in the median, and by about 0.3 e at most, in perchlorates, where our DFT code's match a calculation with all the electrons."}, "notes": ["Sites are numbered by element in the order of the structure's list, and are given only where an element's atoms differ by 0.05 e or more.", "A Bader charge is not an oxidation state: in a salt it's usually smaller, and in an alloy it also counts how the atoms share the space.", "Our own script averages the atoms' charges, and gives any maximum of the density on a bond between two like atoms of a non-metal or metalloid to those atoms.", "The values leave out spin–orbit coupling.", "The remaining notes are on the crystal's structure and ground state.", "The gap in r²SCAN+rVV10 is typically 20 to 30% too narrow, by our tests."], "caution": "The crystal's structure or ground state is in some doubt; see the notes after the results.", "values": {"mean_charges_e": {"Sr": 1.52, "Sn": 1.0, "S": -1.13}, "charges_of_unlike_sites_e": {"Sn1": 1.07, "Sn2": 0.9, "Sn3": 1.03, "S1": -1.08, "S2": -1.13, "S3": -1.16, "S4": -1.16}, "mean_basin_volumes_Å3": {"Sr": 18.4, "Sn": 22.5, "S": 27.6}}, "structure": {"cell": {"a": 6.173, "b": 4.136, "c": 8.288, "beta": 111.85}, "sites": [["Sr", "1a", 0, 0, 0], ["Sn", "1a", 0.4465, 0, 0.5066], ["Sn", "1b", 0.4094, 0.5, -0.0634], ["Sn", "1b", 0.8704, 0.5, 0.4354], ["S", "1a", 0.116, 0, 0.6371], ["S", "1a", 0.6066, 0, 0.1368], ["S", "1b", 0.1704, 0.5, 0.2889], ["S", "1b", 0.6764, 0.5, 0.776]], "relaxed_in": "r²SCAN+rVV10", "starting_structure": "a calculated one from the Alexandria database"}, "ground_state": {"method": "r²SCAN+rVV10", "program": "our DFT code", "energy_above_hull_meV_per_atom": 39, "magnetic_order": "none"}, "notes_on_the_results": {"notes": ["The remaining notes are on the crystal's structure and ground state.", "The crystal's relaxation moved far from the starting structure.", "Another structure of this formula, one from OQMD in space group Pm too but with its atoms arranged differently, lies 6 meV per atom below the crystal."]}, "run_times": {"this_property": ["Our DFT code, r²SCAN+rVV10 single point with Bader charges (8 atoms, 210 k-points): 36 s on 4 vCPUs (AMD EPYC)."]}}